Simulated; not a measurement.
{"formula": "SrMo0.75Co0.25O3", "space_group": "P4/mmm", "property": "random alloy", "of": {"alloy": "SrMo1-xCoxO3", "x": 0.25}, "method": {"name": "r²SCAN+U (U = 2.3 eV on Co and 2.7 eV on Mo) on a special quasirandom cell of 80 atoms, at 0 K and without the entropy of mixing; the gap is HSE06's without spin–orbit coupling, from that cell's highest filled level to its lowest empty one", "program": "The DFT code, and icet 4.0 for the arrangement", "known_error": "In our tests on 44 magnetic insulators of 3d metals, HSE06 missed the measured gap, mostly an edge of absorption, by 0.7 eV on average, and was usually too wide."}, "notes": ["The gap is that of one small arrangement, whose outermost levels may lie on a few atoms, so it can differ in a larger cell.", "In our tests two codes' mixing energies differed by up to 1.3 meV per atom, which here would be 0.03 eV in the interaction parameter.", "HSE06 can hold up the moments of an open d shell, and open a false gap in a compound that is really a metal, or make a real gap far too wide.", "r²SCAN+U can choose the wrong magnetic order for an end member, or give one to a crystal that really has none.", "The cell holds only 4 Co atoms, so it is a rough stand-in for a random alloy.", "The distances are means over each shared site's 6 nearest atoms in the structure that is given, and leave out any bond that the cell has formed since.", "The formation energy is relative to fcc Sr (ferromagnetic in r²SCAN, unlike the real metal; the moments lower that metal by about 8 meV per Sr atom), Co's fitted energy, Mo's fitted energy and O₂'s fitted energy."], "caution": "Some of these results are doubtful; see the notes after them.", "values": {"band_gap_eV": 1.14, "mixing_energy_meV_per_atom": -122.5, "interaction_parameter_eV_per_shared_site": -3.268, "formation_energy_eV_per_atom": -2.551, "net_spin_moment_μB_per_atom": null, "mean_sizes_of_spin_moments_in_atomic_spheres_μB": {"Co": 2.53, "Mo": 0.64}, "density_g_per_cm3": 5.83, "volume_Å3_per_atom": 12.67, "volume_above_vegards_law_percent": 1.0, "mean_lengths_of_the_given_structures_bonds_Å": {"Mo–O": 1.99, "Co–O": 2.08}}, "structure": {"cell": {"a": 3.998, "c": 3.962}, "sites": [["Sr", "1a", 0, 0, 0], [{"Mo": 0.75, "Co": 0.25}, "1d", 0.5, 0.5, 0.5], ["O", "1c", 0.5, 0.5, 0], ["O", "2e", 0, 0.5, 0.5]], "relaxed_in": "r²SCAN+U", "starting_structure": "one between the relaxed SrMoO3 and SrCoO3, both begun in the structure of SrMoO3, which is a calculated one from the Materials Project"}, "ground_state": {"method": "r²SCAN+U", "program": "dft", "energy_above_hull_meV_per_atom": 27}, "notes_on_the_results": {"notes": ["Those differ slightly, which adds to the error of any difference between the runs, and can by itself fail a check.", "The cell didn't keep the structure that is given, since the atoms of one kind of site moved 0.19 Å together, so its values are those of a distorted form.", "One of its two starts of the spins gave no result, and may have been far lower, so its energies are only upper limits.", "By a learned potential, SrMoO3 would distort in this structure and gain 33 meV per atom. Its energy and volume leave that out, while the alloy's cell was free to distort, so the mixing energy may be too low, and the departure from Vegard's law may be the distortion's.", "Among measured and predicted phases the hull is of SrMoO4 (I4_1/a), Sr4Mo3O10 (Pbca), Sr3MoO6 (P1) and Co, and lies 150 meV per atom below the end members in this structure, from which the mixing energy is taken.", "The cell's spins were started in the antiferromagnetic order that was found for SrMoO3, with its ions' orbitals filled as in the end members. Another cell, which was started in SrCoO3's order, gave no result. No other start was tried, so a lower state may exist, and a real alloy's spins may be disordered. The mixing energy is taken from each end member's own lowest state, which for SrCoO3 is ferromagnetic.", "SrMoO3 has no spin on some or all of the sites of O, whose spins were started all parallel, which needn't be their own order.", "The cell's net moment of 0.02 μB per atom doesn't count as a value, since it depends on how this one arrangement shares the atoms between the two directions of spin.", "The structure is the supercell's average, in SrMoO3's symmetry, and the atoms lie up to 0.40 Å from its sites. A learned potential took the relaxation's first steps, and DFT finished it.", "The lowest calculated mixture of competing phases rests on the fitted energy of Co, with which that metal's compounds are usually off by 0.1 eV for each of its atoms, and seldom by over 0.3. Alloys and other metal-rich compounds of Co are left out in r²SCAN+U, and one of them might lower the mixture."]}, "run_times": {"this_property": ["r²SCAN+U single point, 45 runs: from 3 s (5 atoms, 500 k-points, light settings) to 20 s (10 atoms, 648 k-points, spin-polarised) on 4 vCPUs (AMD EPYC), summing to 5.7 min.", "r²SCAN+U single point, 4 runs (20 atoms, 128 k-points, spin-polarised, light settings): 6 to 16 s each on 16 vCPUs, summing to 36 s.", "r²SCAN+U search for the lowest filling of the orbitals, 7 runs (spin-polarised, light settings): from 4 s to 4.1 min (both of those: 10 atoms, 36 k-points) on 4 vCPUs (AMD EPYC), summing to 8.0 min.", "r²SCAN+U relaxation, 2 runs (5 atoms, spin-polarised, 5 steps): 11 s (686 k-points) and 13 s (588 k-points) on 4 vCPUs (AMD EPYC).", "r²SCAN+U relaxation, 10 runs (spin-polarised): from 8 s (10 atoms, 648 k-points, 4 steps) to 19 s (10 atoms, 700 k-points, 4 steps) on 16 vCPUs (AMD EPYC), summing to 2.1 min.", "r²SCAN+U single point, 10 runs (spin-polarised): from 3 s (5 atoms, 7×7×7 k-mesh, light settings) to 21 s (10 atoms, 72 k-points) on 4 vCPUs (AMD EPYC), summing to 83 s.", "r²SCAN+U single point (20 atoms, 128 k-points, spin-polarised, light settings): 13 s on 16 vCPUs (AMD EPYC).", "r²SCAN+U relaxation (10 atoms, 300 k-points, spin-polarised, 6 steps): 36 s on 16 vCPUs (AMD EPYC).", "r²SCAN+U single point with band energies (10 atoms, 648 k-points, bands at 165 k-points, spin-polarised): 9 s on 16 vCPUs (AMD EPYC).", "The learned potential PET-OMat, first guess at the structure, which DFT may not use (10 atoms): 10 s on 4 vCPUs (AMD EPYC).", "r²SCAN+U single point, 15 runs (10 atoms): from 8 s (48 k-points, spin-polarised, light settings) to 42 s (250 k-points, spin-polarised, light settings) on 4 vCPUs (AMD EPYC), summing to 5.5 min.", "r²SCAN+U single point, 8 runs (spin-polarised): from 13 s (20 atoms, 108 k-points, light settings) to 30 min (80 atoms, 5×5×5 k-mesh) on 16 vCPUs (AMD EPYC), summing to 32 min.", "r²SCAN+U relaxation, 12 runs: from 12 s (10 atoms, 350 k-points, 7 steps) to 21 min (80 atoms, 48 k-points, spin-polarised, 7 steps) on 16 vCPUs (AMD EPYC), summing to 52 min.", "r²SCAN+U single point with band energies, 5 runs (spin-polarised): from 12 s (10 atoms, 896 k-points, bands at 19 k-points) to 32 min (80 atoms, 5×5×5 k-mesh, bands at 119 k-points) on 16 vCPUs (AMD EPYC), summing to 82 min.", "The learned potential PET-OMat, relaxations of the shaken end members, with the choice of their supercell (80 atoms): 42 s on 4 vCPUs (Intel Xeon).", "icet and the learned potential PET-OMat, search for a special quasirandom structure, and its relaxation to start DFT from (80 atoms): 42 s on 4 vCPUs (Intel Xeon).", "r²SCAN+U relaxation, with its SCF unconverged (80 atoms, 48 k-points, spin-polarised): 28 min on 32 vCPUs (AMD EPYC).", "r²SCAN+U relaxation, unconverged (80 atoms, 48 k-points, spin-polarised, 6 steps): 3.0 h on 32 vCPUs (AMD EPYC).", "r²SCAN+U relaxation, unconverged, 2 runs (80 atoms, 48 k-points, spin-polarised): 25 min (6 steps) and 31 min (7 steps) on 16 vCPUs (AMD EPYC).", "r²SCAN+U single point, with its SCF unconverged, 2 runs (80 atoms, 5×5×5 k-mesh, spin-polarised): 72 to 87 min each on 32 vCPUs.", "r²SCAN+U single point, out of memory (80 atoms, 5×5×5 k-mesh, spin-polarised): 26 s on 32 vCPUs (Intel Xeon).", "HSE06 single point with band energies, 2 runs (80 atoms, 8 k-points, bands at 3 k-points, spin-polarised): 7.9 to 10 min each on 32 vCPUs (AMD EPYC).", "PBEsol+U single point, 2 runs (80 atoms, 4 k-points, spin-polarised): 32 to 41 s each on 16 vCPUs (AMD EPYC).", "PBEsol+U search for the lowest filling of the orbitals (80 atoms, 4 k-points, spin-polarised, light settings): 17 min on 16 vCPUs (AMD EPYC).", "Together these used 272 vCPU-hours.", "Its runs, timed or not, include those on its pure end members."]}}